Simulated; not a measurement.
{"formula": "Ce3AlTiS7", "space_group": "P6_3", "property": "a calculation that gave no result", "of": {"calculation": "magnetocrystalline anisotropy", "settings": {"functional": "r2SCAN", "self-consistent": false}}, "method": {"name": "magnetocrystalline anisotropy, for the crystal as relaxed in r²SCAN", "program": "dft"}, "notes": ["The remaining notes are on the crystal's structure and ground state.", "r²SCAN leaves the 4f electron of trivalent Ce at the Fermi level, which can make an insulator a metal. A partly filled 4f shell has several states in r²SCAN, and a calculation can end in one that is up to 0.1 eV per atom above the lowest.", "Beside the open 4f shell of trivalent Ce, Eu or Yb, the gap in r²SCAN usually opens at the 4f levels, and was 4 to 8 times too narrow in our tests on five oxides.", "r²SCAN can choose the wrong magnetic order, or give one to a crystal that really has none."], "caution": "The crystal's structure or ground state is in some doubt; see the notes after the results.", "structure": {"cell": {"a": 10.012, "c": 6.268}, "sites": [["Ce", "6c", 0.1491, 0.3776, 0], ["Al", "2b", "1/3", "2/3", 0.4245], ["Ti", "2a", 0, 0, 0.3288], ["S", "2b", "1/3", "2/3", 0.7813], ["S", "6c", 0.0933, 0.2289, 0.5812], ["S", "6c", 0.0976, 0.5755, 0.2805]], "relaxed_in": "r²SCAN", "starting_structure": "a calculated one from the Materials Project"}, "ground_state": {"method": "r²SCAN", "program": "dft", "energy_above_hull_meV_per_atom": 0, "magnetic_order": "ferromagnetic", "kind_of_order_is_decided_in_this_method": false}, "notes_on_the_results": {"notes": ["The anisotropy is not settled, since in r²SCAN the spins don't keep the calculated order.", "The remaining notes are on the crystal's structure and ground state.", "The magnetic order is undecided, since an order that lay near or below parallel spins in rougher runs has no final run on this structure.", "A distortion to a lower symmetry strains the crystal by up to 0.3% and shifts atoms by up to 0.04 Å, which is averaged out in the structure that is given."]}, "run_times": {"this_calculation": ["r²SCAN single point with force-theorem magnetic anisotropy, stopped by an error (24 atoms, 45 k-points, spin-polarised): 28 min on 16 vCPUs (AMD EPYC).", "r²SCAN single point (24 atoms, 45 k-points, spin-polarised): 30 min on 16 vCPUs (AMD EPYC).", "Together these used 15 vCPU-hours."]}}